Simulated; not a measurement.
{"formula": "ScVSi", "space_group": "Pnma", "property": "magnetic ground state among collinear orders", "method": {"name": "r²SCAN", "program": "dft", "known_error": "On metals of V to Ni other than oxides and halides in our tests, it told rightly whether a magnet has a net moment or is an antiferromagnet in 82 of 96, made strong magnets' net moments 14% too large on average, and gave moments to 13 of 22 that have no magnetic order. Its competing phases and elements may have used any of our builds. Put on one zero, their energies agreed within 0.13 meV per atom in nine of ten, but about one magnetic run in fifty ended in another state."}, "notes": ["The moments are spins alone, and a site's is that within a sphere whose radius is about 0.4 of its atom's shortest bond.", "Plain r²SCAN's moments in the antiferromagnetic metals that we tested were about right where the measured ones are large, but 1 to 2 μB too high where those are about 2 μB or less. Plain r²SCAN also gives moments, small or large, to many metals that have no magnetic order.", "r²SCAN's large moments on V made several metals' volumes over 5% too large in our tests."], "caution": "Some of these results are doubtful; see the notes after them.", "structure": {"cell": {"a": 6.82, "b": 3.688, "c": 8.076}, "sites": [["Sc", "4c", 0.0466, 0.25, 0.1692], ["V", "4c", 0.1239, 0.25, 0.5578], ["Si", "4c", 0.2551, 0.25, 0.8667]], "relaxed_in": "r²SCAN", "starting_structure": "a calculated one from the Alexandria database"}, "values": {"magnetic_order": "antiferromagnetic", "kind_of_order_is_decided_in_this_method": true, "net_moment_μB_per_formula_unit": 0.0, "site_moments_μB": {"V": [1.68, -1.68], "Si": [0.04, -0.04]}, "list_of_orders": [{"order": "the ground state's order (spins opposed in half of the V–V pairs at 2.67 Å, none at 4.61 Å and none at 6.03 Å)", "energy_meV_per_magnetic_atom": -148}, {"order": "spins opposed in half of the V–V pairs at 2.67 Å, none at 4.61 Å and all at 6.03 Å", "energy_meV_per_magnetic_atom": -140}, {"order": "spins opposed in all of the V–V pairs at 2.67 Å, none at 4.61 Å and none at 6.03 Å", "energy_meV_per_magnetic_atom": -113}, {"order": "spins opposed in all of the V–V pairs at 2.67 Å, all at 4.61 Å and all at 6.03 Å", "energy_meV_per_magnetic_atom": -100}, {"order": "parallel spins (0.9 μB on V)", "energy_meV_per_magnetic_atom": 0}]}, "ground_state": {"method": "r²SCAN", "program": "dft", "energy_above_hull_meV_per_atom": 22}, "notes_on_the_results": {"notes": ["By their coarse meshes of k-points, the list's energies can be several meV off.", "Another structure of this formula, one from Alexandria in space group P4/nmm, lies 19 meV per atom below the crystal.", "Spins are opposed in half of the V–V pairs at 2.67 Å and in all at 3.69 Å. The spins form (010) layers 1.8 Å apart, two up and two down.", "This is the lowest state found from 21 collinear starts. The list's distances and energies, per V, are from rougher runs with fewer k-points, on one structure close to the final one. With the two compared states relaxed and with the full k-points, this state lies 128 meV per V below parallel spins. The list leaves out further states, from −98 up.", "By our own fit to the orders' energies, the couplings compete. So a non-collinear order, which this search leaves out, may be lower.", "In its magnetic order, a distortion strains the crystal by up to 0.6% and shifts atoms by up to 0.01 Å, which is averaged out in the structure that is given."]}}